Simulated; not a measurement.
{"formula": "LuCoC2", "space_group": "Amm2", "property": "relaxed structure and ground state", "method": {"name": "r²SCAN+D3", "program": "dft", "in_general": "The crystal is relaxed with density functional theory in a plane-wave PAW code, using r²SCAN+D3, with spin. That is r²SCAN, a meta-GGA functional, with the D3(BJ) correction for dispersion forces. DFT starts from a learned potential's guess (PET-MAD or PET-OMat) where that lies near the starting structure, and from the starting structure too where the guess goes far. A few collinear magnetic orders are tried wherever a moment survives, and the relaxation keeps the starting symmetry unless such an order lowers it. All this is at 0 K, for perfectly ordered crystals, without zero-point energy, spin–orbit coupling or a Hubbard U. D3 adds an attraction between pairs of atoms, whose strength goes by their elements and their numbers of neighbours. It is used with Becke–Johnson damping and without its three-body term. D4 has one, but its pair terms differ too, since they depend on charges and have other fitted numbers. In the binding between layers, chains or molecules, that difference outweighed the triples in about half of 38 crystals that we compared. For some elements the pairs' strength can change abruptly with the number of neighbours, which put steps of up to 75 meV per atom in the energies of their measured crystals as we scaled the cells. Such steps turned up with Cr, Mn, Fe, Co, Ni, Ge, Mo, Tc, Ru, Pd, In, Sn, W, Re, Tl and Pb, though seldom with some of them.", "caveats": ["r²SCAN puts the magnetic metals Cr, Fe and Co too low in energy beside many of their compounds, so one that has been made can seem unstable, most of all where that element is among its competing phases. In our tests, the formation energies of CoSb, Co₂P, Zr₂Co, HfCo₂, FeGe, FeSi and Cr₃Si lay about 0.1 to 0.2 eV per atom above measured ones, but those of Pt's alloys with Cr or Fe (CrPt₃, FePt, FePt₃ and Fe₃Pt) lay about as far below."]}, "notes": ["r²SCAN puts the magnetic metals Cr, Fe and Co too low in energy beside many of their compounds, so one that has been made can seem unstable, most of all where that element is among its competing phases. In our tests, the formation energies of CoSb, Co₂P, Zr₂Co, HfCo₂, FeGe, FeSi and Cr₃Si lay about 0.1 to 0.2 eV per atom above measured ones, but those of Pt's alloys with Cr or Fe (CrPt₃, FePt, FePt₃ and Fe₃Pt) lay about as far below.", "The dispersion term of r²SCAN+D3 can change abruptly with an atom's number of neighbours. As we scaled measured crystals' cells, this put steps of up to 15 meV per atom in the energies of some with Co. We didn't check this crystal or its elements' references for such a step. One could make its cell and energy wrong."], "values": {"volume_Å3_per_atom": 11.14, "density_g_per_cm3": 9.61, "formation_energy_eV_per_atom": -0.388, "band_gap_eV": 0.0, "magnetic_order": "none"}, "structure": {"cell": {"a": 3.411, "b": 4.432, "c": 5.895}, "sites": [["Lu", "2a", 0, 0, 0], ["Co", "2b", 0.5, 0, 0.3837], ["C", "4e", 0.5, 0.1551, 0.6931]], "relaxed_in": "r²SCAN+D3", "starting_structure": "a calculated one from the Materials Project", "before_relaxation": {"space_group": "Amm2", "cell": {"a": 3.413, "b": 4.445, "c": 5.909}, "sites": [["Lu", "2a", 0, 0, 0], ["Co", "2b", 0.5, 0, 0.3832], ["C", "4e", 0.5, 0.1548, 0.6931]]}}, "notes_on_the_results": {"notes": ["Relaxed LuCoC₂: space group Amm2, 4 atoms in the primitive cell, 11.14 Å³ per atom, 9.61 g/cm³", "Neighbours: Lu has 8 C (4 at 2.56 and 4 at 2.58 Å) and 6 Co (2 at 2.83 and 4 at 2.88 Å). Co has 4 C (2 at 1.90 and 2 at 1.95 Å) and 6 Lu (2 at 2.83 and 4 at 2.88 Å). C has 1 C at 1.38 Å, 2 Co at 1.90 and 1.95 Å and 4 Lu (2 at 2.56 and 2 at 2.58 Å). The shortest Lu–Lu distance is 3.41 Å and Co–Co 3.41 Å.", "Formation energy: −0.388 eV per atom, from hcp Lu (space group P6_3/mmc, ferromagnetic in r²SCAN+D3, unlike the real metal; the moments lower it by about 25 meV per atom), ferromagnetic fcc Co (space group Fm-3m; r²SCAN+D3 puts this form 24 meV per atom lower than hcp Co) and graphite (space group P6_3/mmc).", "Magnetism: no moments. No lower state came from starting with parallel or opposed spins.", "Band gap (r²SCAN+D3): none, so it is a metal. The density of states at the Fermi level, averaged over about 0.1 eV, is 0.37 per eV per atom."]}, "run_times": {"this_calculation": ["r²SCAN+D3 single point, 11 runs: from 5 s (4 atoms, 640 k-points, light settings) to 16 s (8 atoms, 320 k-points, spin-polarised, light settings) on 4 vCPUs (AMD EPYC), summing to 1.8 min.", "r²SCAN+D3 relaxation (4 atoms, 900 k-points, 6 steps): 11 s on 4 vCPUs (AMD EPYC).", "r²SCAN+D3 relaxation (4 atoms, 4,500 k-points, 5 steps): 19 s on 16 vCPUs (AMD EPYC).", "r²SCAN+D3 single point with band energies (4 atoms, 972 k-points, bands at 726 k-points): 17 s on 4 vCPUs (AMD EPYC).", "s-dftd3, D3 dispersion energies at several volumes (4 atoms): 1 s on 4 vCPUs (AMD EPYC).", "Together these used 14 vCPU-minutes."]}}